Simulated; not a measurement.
{"formula": "KTl2OsBr8", "space_group": "P2/m", "property": "orbital make-up of the electronic states", "method": {"name": "r²SCAN+rVV10, with Löwdin's projections of the states", "program": "our DFT code", "known_error": "In our tests on 61 crystals, our DFT code and VASP agreed within 0.05 eV on a centre and 1 point on a share nine times in ten, but another choice of orbitals often changes a share by 10 to 60% of itself, and typically moves a centre by 0.1 eV, or by 0.3 for an early metal's d and 0.7 for a metal's p."}, "notes": ["Our DFT code projects the states on free atoms' orbitals, made orthogonal by Löwdin's method, and our own script averages over energy, so counts and shares are approximate.", "A shell's centre is the mean energy of the middle 80% of its filled states, over all its element's atoms, and its marks are the means around their 10% and 90% points. Its count includes its share of the bonds, so a formally empty shell has one too.", "Energies are from the valence-band top, and states are counted down to −12 eV, or −17 for K 3p, Tl 6s, Tl 6p and Br 4p. A shell may have gaps between its marks, so its centre is a mean and needn't be a level. Weight in a distant band can pull a mark far out, and the centre too.", "The shares of the highest filled and the lowest empty state are means over any states that are degenerate with them. Those within 0.3 eV can differ, since a flatter band nearby can outweigh that state.", "The rest of the states lies in shells that aren't named, such as most elements' outer s, or in no orbital, as between the atoms. Most metals' empty p shells aren't projected on, so their neighbours' counts and shares take in part of that weight.", "These states are calculated without spin–orbit coupling, which would split Br 4p, Os 5d and Tl 6p, and could mix or swap the make-up of the band edges.", "The remaining notes are on the crystal's structure and ground state.", "Without a U, the gap in r²SCAN+rVV10 of a compound with moments on an open d shell can be several times too narrow.", "The magnetic orders were compared without spin–orbit coupling, which is strong on Os, and can change which is lowest.", "r²SCAN+rVV10 can choose the wrong magnetic order, or give one to a crystal that really has none."], "caution": "The crystal's structure or ground state is in some doubt; see the notes after the results.", "values": {"filled_shells": {"K 3p": {"electrons_per_atom": 6.0, "centre_eV": -13.2, "lower_mark_eV": -13.3, "upper_mark_eV": -13.1}, "Tl 6s": {"electrons_per_atom": 1.8, "centre_eV": -4.07, "lower_mark_eV": -5.8, "upper_mark_eV": -0.3}, "Tl 6p": {"electrons_per_atom": 1.0, "centre_eV": null, "lower_mark_eV": null, "upper_mark_eV": -1.4}, "Os 5d": {"electrons_per_atom": 6.2, "centre_eV": -3.73, "lower_mark_eV": -5.3, "upper_mark_eV": -0.9}, "Br 4p": {"electrons_per_atom": 5.3, "centre_eV": -2.62, "lower_mark_eV": -5.1, "upper_mark_eV": -1.2}}, "shares_within_0.3_eV_of_the_valence_band_top_percent": {"Br 4p": 64, "Tl 6s": 27, "Os 5d": 8, "Tl 6p": 1, "the rest": 1}, "shares_within_0.3_eV_of_the_conduction_band_bottom_percent": {"Os 5d": 55, "Br 4p": 36, "Tl 6s": 6, "Tl 6p": 1, "the rest": 2}, "shares_of_the_highest_filled_state_percent": {"Br 4p": 64, "Tl 6s": 27, "Os 5d": 8, "the rest": 1}, "shares_of_the_lowest_empty_state_percent": {"Os 5d": 69, "Br 4p": 25, "Tl 6p": 2, "the rest": 3}}, "structure": {"cell": {"a": 6.122, "b": 9.259, "c": 7.519, "beta": 112.85}, "sites": [["K", "1a", 0, 0, 0], ["Tl", "2k", 0, 0.2408, 0.5], ["Os", "1b", 0, 0.5, 0], ["Br", "2m", 0.3213, 0, 0.7258], ["Br", "2n", 0.2356, 0.5, 0.7998], ["Br", "4o", 0.2608, 0.3105, 0.2109]], "relaxed_in": "r²SCAN+rVV10", "starting_structure": "a calculated one from the Alexandria database"}, "ground_state": {"method": "r²SCAN+rVV10", "program": "our DFT code", "energy_above_hull_meV_per_atom": 76, "magnetic_order": "antiferromagnetic"}, "notes_on_the_results": {"notes": ["Part of Tl 6p lies far down, among the s bands, which pull its lower mark down to −15.0 eV, and can pull its centre too, which comes out at −4.95 eV, so neither is given as a value.", "The highest energy at which K 3p holds most of the states is −13.09 eV, and the next band begins 2.55 eV above that.", "The remaining notes are on the crystal's structure and ground state.", "The crystal's strongest bonds, judged by their lengths, formed layers before its relaxation, and now form a three-dimensional network."]}, "run_times": {"this_property": ["Our DFT code, r²SCAN+rVV10 single point with density of states (24 atoms, 80 k-points, 288-point k-mesh for the density of states, spin-polarised): 4.8 min on 16 vCPUs (Intel Xeon)."]}}